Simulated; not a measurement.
{"series": "Ag adatoms at steps of Ni", "what_changes": "the step", "about": "These values are gathered from the members' own records, and the series may have further members that aren't given here. A pair of members is compared in the methods that have both. The methods disagree on it if two put it in opposite orders, each by more than any stated margin, and it's otherwise too close to tell if one is within that margin. Signs are counted likewise. A percentage is null where the mean size is within the margin. Agreement between methods doesn't show that they're right.", "quantities": [{"quantity": "barrier for hopping along the step's foot, in eV", "methods_and_checks": ["Plane-wave PAW in the DFT code. Sites and paths were searched on a learned potential that was corrected to each member's first method, and were converged in every semilocal one, while any hybrid's values are single points. The steps lie only four to six rows apart, and wider terraces weren't tried. That, the slab's thinness and its k-mesh can each move a small value by a large part of itself. A barrier for hopping is the highest saddle on the lowest route that was found from the adatom's lowest site to a copy of it, less that site's energy. Against 5 measured barriers along steps, r²SCAN+rVV10's median error is 35% (0.27 eV), and against 10 measured Ehrlich–Schwoebel barriers it is 0.15 eV (120% of their mean size), with 0.68 eV the worst. PBEsol's are 39% and 136%, and RPBE's 30% and 98%. Always guessing the median measured value would err by 18% and 0.05 eV (44%), so both miss our marks. It was noticed afterwards that one measured descent probably counts from a trap at the step's brink. Counted so, r²SCAN+rVV10's median error falls to 0.10 eV (85%), which still misses. Real steps have kinks, at which descent can be easier."], "members": [{"member": "a B step (with a triangular microfacet) of Ni(111)", "RPBE": 0.255, "r²SCAN+rVV10": 0.315}, {"member": "a close-packed step of Ni(100)", "RPBE": 0.162, "r²SCAN+rVV10": 0.244}, {"member": "an A step (with a square microfacet) of Ni(111)", "RPBE": 0.167, "r²SCAN+rVV10": 0.214}], "agreement": {"margin": 0.02, "r²SCAN+rVV10 against RPBE": {"on_each_member's_sign": {"agree": 3, "disagree": 0}, "on_each_pair's_order": {"agree": 2, "disagree": 0, "too_close_to_tell": 1}, "mean_difference": 0.063, "mean_absolute_difference_as_percent_of_the_mean_size": 32.4, "mean_absolute_difference_in_changes_between_members_as_percent_of_their_mean_size": 37.6}}}, {"quantity": "Ehrlich–Schwoebel barrier, by a hop, in eV", "methods_and_checks": ["Plane-wave PAW in the DFT code. Sites and paths were searched on a learned potential that was corrected to each member's first method, and were converged in every semilocal one, while any hybrid's values are single points. The steps lie only four to six rows apart, and wider terraces weren't tried. That, the slab's thinness and its k-mesh can each move a small value by a large part of itself. An Ehrlich–Schwoebel barrier is the descent's saddle less that of the terrace's hop. Against 5 measured barriers along steps, r²SCAN+rVV10's median error is 35% (0.27 eV), and against 10 measured Ehrlich–Schwoebel barriers it is 0.15 eV (120% of their mean size), with 0.68 eV the worst. PBEsol's are 39% and 136%, and RPBE's 30% and 98%. Always guessing the median measured value would err by 18% and 0.05 eV (44%), so both miss our marks. It was noticed afterwards that one measured descent probably counts from a trap at the step's brink. Counted so, r²SCAN+rVV10's median error falls to 0.10 eV (85%), which still misses. Real steps have kinks, at which descent can be easier."], "members": [{"member": "a B step (with a triangular microfacet) of Ni(111)", "RPBE": 0.363, "r²SCAN+rVV10": 0.505}, {"member": "a close-packed step of Ni(100)", "RPBE": 0.155, "r²SCAN+rVV10": 0.455}, {"member": "an A step (with a square microfacet) of Ni(111)", "RPBE": 0.271, "r²SCAN+rVV10": 0.434}], "agreement": {"margin": 0.02, "r²SCAN+rVV10 against RPBE": {"on_each_member's_sign": {"agree": 3, "disagree": 0}, "on_each_pair's_order": {"agree": 2, "disagree": 1}, "mean_difference": 0.202, "mean_absolute_difference_as_percent_of_the_mean_size": 76.7, "mean_absolute_difference_in_changes_between_members_as_percent_of_their_mean_size": 76.0}}}, {"quantity": "Ehrlich–Schwoebel barrier, by exchange, in eV", "methods_and_checks": ["Plane-wave PAW in the DFT code. Sites and paths were searched on a learned potential that was corrected to each member's first method, and were converged in every semilocal one, while any hybrid's values are single points. The steps lie only four to six rows apart, and wider terraces weren't tried. That, the slab's thinness and its k-mesh can each move a small value by a large part of itself. An Ehrlich–Schwoebel barrier is the descent's saddle less that of the terrace's hop. Against 5 measured barriers along steps, r²SCAN+rVV10's median error is 35% (0.27 eV), and against 10 measured Ehrlich–Schwoebel barriers it is 0.15 eV (120% of their mean size), with 0.68 eV the worst. PBEsol's are 39% and 136%, and RPBE's 30% and 98%. Always guessing the median measured value would err by 18% and 0.05 eV (44%), so both miss our marks. It was noticed afterwards that one measured descent probably counts from a trap at the step's brink. Counted so, r²SCAN+rVV10's median error falls to 0.10 eV (85%), which still misses. Real steps have kinks, at which descent can be easier."], "members": [{"member": "a B step (with a triangular microfacet) of Ni(111)", "RPBE": 0.583, "r²SCAN+rVV10": 0.568}, {"member": "a close-packed step of Ni(100)", "RPBE": 0.723, "r²SCAN+rVV10": 0.774}, {"member": "an A step (with a square microfacet) of Ni(111)", "RPBE": 0.71, "r²SCAN+rVV10": 0.746}], "agreement": {"margin": 0.02, "r²SCAN+rVV10 against RPBE": {"on_each_member's_sign": {"agree": 3, "disagree": 0}, "on_each_pair's_order": {"agree": 2, "disagree": 0, "too_close_to_tell": 1}, "mean_difference": 0.024, "mean_absolute_difference_as_percent_of_the_mean_size": 5.1, "mean_absolute_difference_in_changes_between_members_as_percent_of_their_mean_size": 47.1}}}, {"quantity": "energy at the step's foot, from the terrace, in eV", "methods_and_checks": ["Plane-wave PAW in the DFT code. Sites and paths were searched on a learned potential that was corrected to each member's first method, and were converged in every semilocal one, while any hybrid's values are single points. The steps lie only four to six rows apart, and wider terraces weren't tried. That, the slab's thinness and its k-mesh can each move a small value by a large part of itself. It is negative where the step's foot binds the adatom more strongly than the terrace does. It wasn't checked against measurements."], "members": [{"member": "a B step (with a triangular microfacet) of Ni(111)", "RPBE": -0.35, "r²SCAN+rVV10": -0.529}, {"member": "a close-packed step of Ni(100)", "RPBE": -0.246, "r²SCAN+rVV10": -0.29}, {"member": "an A step (with a square microfacet) of Ni(111)", "RPBE": -0.446, "r²SCAN+rVV10": -0.632}], "agreement": {"margin": 0.02, "r²SCAN+rVV10 against RPBE": {"on_each_member's_sign": {"agree": 3, "disagree": 0}, "on_each_pair's_order": {"agree": 3, "disagree": 0}, "mean_difference": -0.136, "mean_absolute_difference_as_percent_of_the_mean_size": 39.3, "mean_absolute_difference_in_changes_between_members_as_percent_of_their_mean_size": 71.0}}}, {"quantity": "adsorption energy at the step's foot, in eV", "methods_and_checks": ["Plane-wave PAW in the DFT code. Sites and paths were searched on a learned potential that was corrected to each member's first method, and were converged in every semilocal one, while any hybrid's values are single points. The steps lie only four to six rows apart, and wider terraces weren't tried. That, the slab's thinness and its k-mesh can each move a small value by a large part of itself. An adsorption energy is from the clean slab and the free atom, and is negative where the atom binds. Against 26 measured adsorption energies of metal atoms, nearly all on metals, r²SCAN+rVV10's median error is 26% (0.53 eV; always guessing the measured median gives 15%), and it binds too strongly in 21. That misses our mark of 10%."], "members": [{"member": "a B step (with a triangular microfacet) of Ni(111)", "RPBE": -2.275, "r²SCAN+rVV10": -3.248}, {"member": "a close-packed step of Ni(100)", "RPBE": -2.375, "r²SCAN+rVV10": -3.359}, {"member": "an A step (with a square microfacet) of Ni(111)", "RPBE": -2.378, "r²SCAN+rVV10": -3.389}], "agreement": {"margin": 0.02, "r²SCAN+rVV10 against RPBE": {"on_each_member's_sign": {"agree": 3, "disagree": 0}, "on_each_pair's_order": {"agree": 2, "disagree": 0, "too_close_to_tell": 1}, "mean_difference": -0.989, "mean_absolute_difference_as_percent_of_the_mean_size": 42.2, "mean_absolute_difference_in_changes_between_members_as_percent_of_their_mean_size": 36.9}}}]}